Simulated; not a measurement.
{"property": "binding of a point defect to a dislocation", "host": "AlN", "host_structure": "wurtzite", "dislocation": "threading screw (c-type) dislocation", "burgers_vector": "[0001], 4.98 Å long", "line": "[0001]", "form": "a bonding from a further search", "defect": "Mn in place of Al", "series": ["Substitutes for Al, and its vacancy, at the threading screw (c-type) dislocation in AlN, by defect", "Mn in place of Al at the dislocations of AlN, by dislocation"], "definition": "The defect's energy in the perfect crystal less that at its best place found at the core, each over the same cell without it, so that a positive value means attraction. The defect is defined by the atoms added and removed, and may take any shape. The main value has the Fermi level at the middle of each method's own gap, and on each side the charge that HSE06 makes stable there, among those found. The cores' own bands keep their filling.", "cell": "A periodic cell of 672 atoms, 10.0 Å long along the line, has two straight dislocations of opposite sign. Each lies 19 Å from the nearest other, and the cell was strained to cancel its mean stress, except along the line. One dislocation takes the defect.", "method": "Plane-wave PAW DFT in our DFT code, at 0 K, with no vibrations or spin–orbit coupling. Every run has a cutoff of 330 eV (the middle of its fade, and below the program's default for many elements) and Gaussian smearing of 0.01 eV. r²SCAN relaxed the structures, at its own lattice. The values in HSE06 and a dielectric-dependent r²SCAN hybrid (23.6% exact exchange, which is 1/ε∞ in r²SCAN) are single points on those. Each supercell's energy follows our DFT code's search for lower electronic states, magnetic ones included. The reference is a perfect supercell of 672 atoms with the same length along the line. Forces are under 0.02 eV/Å, at the k-point (¼, ¼, ¼). Charged cells have Kumagai and Oba's correction, with r²SCAN's static permittivity (a mean of 8.2), and the two cells are aligned by the potential at the atoms farthest from the cores. A charge counts only where our own test finds its carriers bound to the defect, and not spread through the cell or along a core. A carrier that only a hybrid's own relaxation would trap is missed.", "search": "At the core the learned potential PET-OMat made 62 relaxations, from unlike sites and from random leaps. At each charge of the main search another learned potential relaxed 42 starts. DFT relaxed 19 structures: the lowest of those and some sites picked for their strain or bonding, and at other charges its own lowest and some with a bond opened. The perfect crystal was searched likewise, with 7 in DFT.", "known_errors": "This kind of calculation missed its small check against measurements. In Si, r²SCAN binds neutral O 44% and neutral B 90% more strongly than measured, and neutral Au 53% more weakly, though measurements average over sites. A weaker check of sites, mostly against images of nitride alloys, passed with 9 of 10: in eight cases in GaN, AlN and diamond (four from one experiment) r²SCAN puts the solute on the observed side of the core, as its size alone would, and in GaN it picks the dislocation that gathers more Al, but not the one that gathers more Mg. Binding energies in other hosts, and the charge levels, are unchecked. In 15 repeats, a cell with 1.8 times the atoms changed r²SCAN's binding by 0.025 eV (3%) on average, and by up to 0.08 eV (20%) for a charged dopant in GaAs. In 5, a longer line changed it by 0.016 eV (1%) on average. In 29 random cases, two searches from different seeds, one twice as wide and neither with exchanges of atoms, gave main values within 0.05 eV in 25. For a vacancy and an interstitial in SiC they differed by 0.6 and 0.7 eV (19 and 66%). In 6 cases the energy at some charge differed by over 0.1 eV, so the other charges and the levels are less sure. On 67 bindings in 14 semiconductors, r²SCAN in VASP differed by 0.024 eV (2%) on average, and at most by 0.18 eV (43%), for Cu in InP. That leaves out five in which VASP ended in another spin state, and those in which it gave no value. In 58 tests of r²SCAN, PBEsol and RPBE on small cells, these settings gave forces within 0.5% of those at 600 eV with the default cores.", "charge": {"at_the_core": -1, "in_the_perfect_crystal": -1}, "binding_energy_eV": {"r²SCAN": 2.05, "HSE06": 2.11, "dielectric-dependent r²SCAN hybrid": 2.24}, "agreement": "All find attraction. They span 0.19 eV, or 9% of their mean size.", "by_charge": {"+2": {"r²SCAN at the core": "3 N at 1.94–2.10 Å, 4.0 μB, but not stable while the clean core is neutral, so the core itself may hold these carriers", "r²SCAN in the perfect crystal": "4 N at 1.80–1.82 Å, 2.0 μB"}, "+1": {"r²SCAN at the core": "3 N at 1.70–1.82 Å, 3.0 μB", "r²SCAN in the perfect crystal": "4 N at 1.87–1.90 Å, 3.0 μB", "binding_eV": {"r²SCAN": 2.3, "HSE06": 2.25}}, "0": {"r²SCAN at the core": "4 N at 1.93–1.95 Å, 4.0 μB", "r²SCAN in the perfect crystal": "4 N at 1.92–1.99 Å, 4.0 μB", "binding_eV": {"r²SCAN": 2.19, "HSE06": 2.11}}, "−1": {"r²SCAN at the core": "5 N at 2.19–2.61 Å, 5.0 μB", "r²SCAN in the perfect crystal": "4 N at 2.06–2.07 Å, 5.0 μB", "binding_eV": {"r²SCAN": 2.05, "HSE06": 2.11}}, "−2": {"r²SCAN at the core": "5 N at 2.20–2.72 Å, 4.0 μB, but not stable while the clean core is neutral, so the core itself may hold these carriers", "r²SCAN in the perfect crystal": "4 N at 2.05–2.25 Å, 4.0 μB, and metastable, as freeing carriers to a band gains 0.60 eV"}}, "charge_levels": {"about": "Transitions between the charges that count, in eV above the perfect crystal's valence edge, so with no shallow, hydrogen-like ones. HSE06 has only the charges that r²SCAN makes stable, or nearly so, in or near its gap, at the core or in the crystal. The core's are given only within the window in which the clean core stays neutral, as judged by the clean array's bands and by opening or forming a bond to trap two carriers, with like trials of one. Here it's narrowed by a deeper trap, which separate runs found by relaxing a guest's charged form without the guest.", "r²SCAN": {"crystal's_gap": 4.91, "in_the_perfect_crystal": {"+2/+1": 0.61, "+1/0": 1.2, "0/−1": 2.08}, "window": [1.14, 3.24], "at_the_core": {"+1/0": 1.31, "0/−1": 2.22}, "binding_eV_with_the_Fermi_level_at_the_window's_ends": [2.3, 2.05]}, "HSE06": {"crystal's_gap": 5.59, "in_the_perfect_crystal": {"+2/+1": 0.72, "+1/0": 1.3, "0/−1": 2.3}, "window": [1.78, 3.77], "at_the_core": {"0/−1": 2.3}, "binding_eV_with_the_Fermi_level_at_the_window's_ends": [2.11, 2.11]}}, "by_place": {"about": "r²SCAN's binding at each unlike place that it relaxed, with the charge 0 there and in the perfect crystal.", "columns": ["x from the core's middle (Å)", "y", "the clean site's volume (% over the crystal's)", "nearest atoms", "binding (eV)"], "rows": [[-0.1, -1.5, 3.8, "4 N at 1.93–1.95 Å", 2.19], [1.1, -1.6, 18.8, "5 N at 2.01–2.47 Å", 2.05], [0.4, -0.7, 11.7, "3 N at 1.79–1.88 Å", 1.8], [-1.9, 2.1, -10.1, "4 N at 1.85–2.02 Å", 0.93], [9.3, 9.9, 0.1, "4 N at 1.92–2.01 Å", 0.02, "between the dislocations"]]}, "structures_in_r²SCAN": {"about": "Of the main states. Atoms are given in Å from the guest, with z along the line, and at the core y normal to {1-100}. The crystal's nearest neighbours are 1.89 Å apart. A Löwdin charge depends on its basis, and suits only a comparison of the two places.", "clean_core": {"period_ang": 9.96, "in_9.96_ang_of_line": {"rings_of_3_4_5_or_7_atoms": {"4": 4}, "atoms_without_their_four_usual_neighbours": {"Al bonded to 3 N": 4, "N bonded to 3 Al": 4}}, "shortest_and_longest_bonds_ang": {"Al–N": [1.75, 2.12]}, "least_and_greatest_bond_angle_deg": [82, 162]}, "at_the_core": {"ang_from_the_core's_middle": 1.9, "clean_site's_Voronoi_volume_percent_over_the_crystal's": 18.8, "clean_site's_neighbours": {"N": 3}, "electron's_potential_energy_at_the_clean_site_over_the_far_atoms'_eV": -1.42, "nearest_atoms": "5 N at 2.19–2.61 Å", "ang_off_its_site": 0.3, "host_atoms_that_moved_over_0.3_bonds": 0, "Lowdin_charge_e": 1.38, "moment_added_to_the_cell_muB": 5.0, "guest's_Hirshfeld_moment_muB": 4.46, "charge_correction_eV": 0.05, "atoms": ["Mn 0.00 0.00 0.00", "N 2.02 0.85 -0.07", "N 0.49 -2.00 -0.84", "N 0.61 -0.05 2.15", "N -1.33 0.69 -1.89", "N -2.52 -0.23 0.61", "Al 1.92 0.67 -1.97", "Al 0.52 -1.93 2.26", "Al -2.75 -0.22 -1.25", "Al -1.10 -2.87 -0.56", "Al -0.53 0.99 3.04", "N 0.65 -0.33 -3.19", "N -1.21 3.01 -0.46", "N -1.00 -2.85 1.35"]}, "in_the_perfect_crystal": {"nearest_atoms": "4 N at 2.06–2.07 Å", "ang_off_its_site": 0.0, "host_atoms_that_moved_over_0.3_bonds": 0, "Lowdin_charge_e": 1.31, "moment_added_to_the_cell_muB": 5.0, "guest's_Hirshfeld_moment_muB": 4.25, "charge_correction_eV": 0.06, "atoms": ["Mn 0.00 0.00 0.00", "N 0.00 1.95 -0.65", "N 1.69 -0.98 -0.65", "N -1.69 -0.98 -0.65", "N 0.00 0.00 2.07", "Al 0.00 1.79 2.50", "Al 1.55 -0.90 2.50", "Al -1.55 -0.90 2.50", "Al 0.00 1.80 -2.50", "Al -1.56 -0.90 -2.50", "Al 1.56 -0.90 -2.50", "N 0.00 0.00 -3.09", "Al -3.11 -0.01 -0.01", "Al -1.55 2.70 -0.01", "Al 1.55 2.70 -0.01", "Al 3.12 -0.01 -0.01", "Al 1.57 -2.69 -0.01", "Al -1.57 -2.69 -0.01"]}}, "run_times": ["r²SCAN relaxation of the host alone in the dipole's cell, with a search for lower electronic states, in our DFT code (672 atoms): 553 s on 16 vCPUs (AMD EPYC).", "a search of a defect's sites and shapes, with the learned potential PET-OMat, 2 runs (672 atoms): 212 to 385 s each on 16 vCPUs (AMD EPYC).", "r²SCAN relaxation of the defect in the dipole's cell, with a search for lower electronic states, in our DFT code, 19 runs (672 atoms): 35 to 133 s each on one H100.", "relaxations with a learned potential, and not DFT, 10 runs (672 atoms): 4 to 22 s each on one shared H100.", "r²SCAN relaxation of the host after the guest has left, in the dipole's cell, with a search for lower electronic states, in our DFT code, 5 runs (672 atoms): 22 to 37 s each on one H100.", "HSE06 single point of the defect in the dipole's cell, with a search for lower electronic states, in our DFT code, 5 runs (672 atoms): 72 to 93 s each on one H100.", "HSE06 single point of the host alone in the dipole's cell, with a search for lower electronic states, in our DFT code (672 atoms): 37 s on one H200.", "r²SCAN relaxation of carriers that the clean core traps, in the dipole's cell, with a search for lower electronic states, in our DFT code, 11 runs (672 atoms): 645 to 8,561 s each on 16 vCPUs (AMD EPYC, Intel Xeon).", "r²SCAN relaxation of the host after the guest has left, in the dipole's cell, with a search for lower electronic states, in our DFT code, 3 runs (672 atoms): 529 to 1,340 s each on 16 vCPUs (AMD EPYC, Intel Xeon).", "HSE06 single point of carriers that the clean core traps, in the dipole's cell, with a search for lower electronic states, in our DFT code, 4 runs (672 atoms): 1,423 to 1,816 s each on 32 vCPUs (AMD EPYC 9755, Intel Xeon).", "dielectric-dependent r²SCAN hybrid single point of the defect in the dipole's cell, with a search for lower electronic states, in our DFT code (672 atoms): 99 s on one H100.", "dielectric-dependent r²SCAN hybrid single point of the host alone in the dipole's cell, with a search for lower electronic states, in our DFT code (672 atoms): 53 s on one H200.", "r²SCAN relaxation of the host alone in the perfect supercell, with a search for lower electronic states, in our DFT code (672 atoms): 371 s on 16 vCPUs (AMD EPYC).", "r²SCAN relaxation of the defect in the perfect supercell, with a search for lower electronic states, in our DFT code, 7 runs (672 atoms): 34 to 70 s each on one H100.", "HSE06 single point of the defect in the perfect supercell, with a search for lower electronic states, in our DFT code, 4 runs (672 atoms): 49 to 117 s each on one H100.", "HSE06 single point of the host alone in the perfect supercell, with a search for lower electronic states, in our DFT code (672 atoms): 45 s on one H200.", "dielectric-dependent r²SCAN hybrid single point of the defect in the perfect supercell, with a search for lower electronic states, in our DFT code (672 atoms): 95 s on one H100.", "dielectric-dependent r²SCAN hybrid single point of the host alone in the perfect supercell, with a search for lower electronic states, in our DFT code (672 atoms): 54 s on one H200."]}